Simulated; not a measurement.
{"formula": "CuMnS2", "space_group": "P-4m2", "property": "optical response and colour of a metal", "method": {"name": "r²SCAN", "program": "dft", "known_error": "In our tests on 21 metals, its reflectance near 633 nm missed the measured one by 4 percentage points in the median, but by 19 to 28 in copper, TiN and AuAl₂, and in an earlier test by 38 in VN."}, "notes": ["The spectrum is that of independent particles, without local fields or spin–orbit coupling. The free electrons' damping isn't calculated, but taken as 0.1 eV. The transitions between bands are smeared by 0.1 eV, and their lifetimes, which would smooth peaks and dips, are left out.", "A reflectance is a flat surface's at normal incidence, and the colour is that of its mirror reflection in daylight. They and ε are means over polarisations. The film is free-standing and has that mean ε, and the sunlight is AM1.5G. The sphere is far smaller than the wavelength, and a value for a range is a mean over photon energy. The dip is the lowest clear local minimum from 390 to 750 nm, and its place is only rough.", "r²SCAN puts the filled d bands of Cu too high, so any transitions from them begin too low, in a true metal by some tenths of an eV. These are the figures of the magnetic order that is given, and can change much with that order. The plasma energy and colour can be far off if the moments are false.", "The lowest plasmon is taken as the first energy at which ε₁ rises through zero with an ε₂ under 2, or under 5 if that zero is sharp. The strongest peak of energy loss can lie far higher.", "The remaining notes are on the crystal's structure and ground state.", "Without a U, r²SCAN can turn an insulating sulfide or selenide with moments into a metal, as r²SCAN did GaV₄S₈ in our tests, though most such metals had no gap in HSE06 either.", "r²SCAN can give a metal moments that are too large, or that the real one lacks, and can choose the wrong order."], "caution": "The crystal's structure or ground state is in some doubt; see the notes after the results.", "values": {"unscreened_plasma_energy_of_free_electrons_eV": 3.69, "least_unscreened_plasma_energy_over_polarisations_eV": 3.47, "polarisation_of_plasmon_and_onset": "none, as they are those of the mean ε", "lowest_plasmon_eV": 1.64, "interband_onset_eV": null, "width_of_clear_window_above_plasmon_eV": 0.71, "reflectance_percent": {"450 nm": 26, "550 nm": 15, "633 nm": 6, "650 nm": 4}, "permittivity_at_633_nm": {"ε1": 2.5, "ε2": 0.55}, "dip_in_reflectance": {"wavelength_nm": 700, "reflectance_percent": 2}, "interband_ε2": {"0.5 eV": 17, "0.75 eV": 4.5, "1 eV": 1.8, "1.25 eV": 0.9, "1.5 eV": 0.46, "2 eV": 0.35, "3 eV": 5.8, "5 eV": 2.1}, "colour_CIELAB": {"L*": 44, "a*": -8, "b*": -22, "C*": 24}, "sunlight_absorbed_by_an_opaque_piece_percent": 57, "daylight_through_a_10_nm_film_percent": 87, "width_of_hyperbolic_range_eV": 0.0, "absorption_of_a_small_sphere_in_water_um2_per_um3": {"400 to 700 nm": 7.2, "700 to 1350 nm": 30}, "mean_interband_ε2_from_800_to_2500_nm": 3.6}, "structure": {"cell": {"a": 3.786, "c": 5.285}, "sites": [["Cu", "1a", 0, 0, 0], ["Mn", "1c", 0.5, 0.5, 0.5], ["S", "2g", 0, 0.5, 0.2383]], "relaxed_in": "r²SCAN", "starting_structure": "a calculated one from the Open Quantum Materials Database"}, "ground_state": {"method": "r²SCAN", "program": "dft", "energy_above_hull_meV_per_atom": 15, "magnetic_order": "ferromagnetic"}, "notes_on_the_results": {"notes": ["The free electrons' plasma energy is 3.69 eV (3.8 across c and 3.5 along c). With the transitions between bands, the lowest plasmon lies at 1.64 eV, where the mean ε₁ rises through zero and ε₂, with the free electrons' part, is 0.71. By axis, the lowest plasmons are: 1.66 eV across c and 1.61 eV along c.", "Up to 8 eV, the mean ε₂ of the transitions between bands has local peaks of 6.3 at 3.1 eV and 8.2 at 6.0 eV. It is already over 1 at 0.3 eV, the lowest energy that is looked at, so no onset is given. But it falls under 1 higher up. Counting only energies below 5 eV, it stays there longest from 1.22 eV, and that stretch ends at 2.35 eV. It stays under 1 from the plasmon up to 2.35 eV, which is a clear window of 0.71 eV.", "Between 0.5 and 5 eV, a small sphere of it in water absorbs with its most prominent peak at 1.37 eV, where its cross-section for each volume is 121 μm² per μm³ and ε is −3.6 + 1.2i for the polarisation that absorbs most. The sphere's plasmon needs ε₁ near −3.5 and a small ε₂.", "From 1.61 eV to 1.66 eV, ε₁ is negative for one polarisation and positive for another. But to count as hyperbolic it has to be larger in size than ε₂ in both, and no such range is 0.05 eV wide. Within that stretch it comes nearest at 1.63 eV, where ε is −0.32 + 0.72i across c and 0.23 + 0.71i along c.", "The remaining notes are on the crystal's structure and ground state.", "The Mn ions lie on a symmetry axis and, by a rough count from the net moment, may have their d level partly filled, and no run started from a Jahn–Teller distortion that alternates from ion to ion. So r²SCAN could have missed a gap that needs such a distortion, or an order of the orbitals or charges."]}, "run_times": {"this_property": ["r²SCAN single point with independent-particle optics (4 atoms, 2,704 k-points, 1,352-point k-mesh for the optics, 54 bands, k·p interpolation between the k-points, spin-polarised): 2.4 min on 4 vCPUs (Intel Xeon)."]}}